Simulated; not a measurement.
{"title": "HBr splitting its H–Br bond, from starts over LaBr₂ and O, on bare hexagonal La₂O₃(0001) (after 2 HBr)", "sort": "a cation's further halogenation", "process": "chemical etching, by neutral molecules or atoms in a vacuum, with no ions, light or solvent", "equation": "*LaBr₂ + HBr(g) → *LaBr₂–Br + H (on 1 O), where Br95 is shared with La74", "notation": "A star marks an atom that is bound to the rest of the solid, a dot a dangling bond, and (g) one molecule or atom in the gas. A cation is written with every halogen that touches it, shared ones included, and without its other anions, so that isn't its valence.", "surface": "bare hexagonal La₂O₃(0001). The surface had already been through *La + *O + HBr(g) → *La–Br + *O–H. Then came *LaBr + *O + HBr(g) → *LaBr–Br + *O–H. Each earlier step gave the lowest such product that a search found, whatever its barrier.", "molecules": ["HBr, hydrogen bromide"], "series": [{"series": "A molecule parts over two of the surface's atoms (the etchant: HBr; the proton's relay: none; the earlier steps: 2 × HBr on one cation; the atoms to which its halves are drawn: a cation and O)", "what_changes": "the surface and its site", "here": "bare hexagonal La₂O₃(0001); La and O"}, {"series": "A molecule parts over two of the surface's atoms (the etchant: HBr; the proton's relay: none; the surface: bare hexagonal La₂O₃(0001); the atoms to which its halves are drawn: La and O; the earlier steps' gas: HBr)", "what_changes": "the number of earlier steps on that atom", "here": "2"}, {"series": "A molecule parts over two of the surface's atoms (the etchant: HX; the proton's relay: none; the surface: bare hexagonal La₂O₃(0001); the earlier steps: 2 × HX on one La; the atoms to which its halves are drawn: La and O)", "what_changes": "the halogen X", "here": "Br"}], "method": {"slab": "The slab was cut from the bulk crystal, with 2 layers of five planes, of which the lowest is held. Its back is bare and relaxed. For this record DFT relaxed all but the 45 held atoms of the slab's 94 (La₃₆H₂O₅₄Br₂), in a periodic cell of 11.79 by 11.79 Å at 120° (1.20 nm²) that is 27.5 Å high. The cell's sides and the held atoms' places were set beforehand, with our DFT code, another plane-wave PAW code.", "dft": "Plane-wave PAW DFT in VASP 6.6.1, with a cutoff of 500 eV, the Γ point alone, Gaussian smearing of 0.01 eV and a dipole correction. Each gas is one molecule in a box, at the same cutoff. The PAW datasets are VASP's Br_GW, H_GW, La_GW and O_GW_new, whose projectors are applied in real space on slabs. Structures were converged on r²SCAN+rVV10's own forces, to 0.03 eV/Å unless a doubt says otherwise, by our optimiser, in which a learned potential only chooses the next point. Each energy is then a single point from a fresh start, with its total moment held at a whole number. Where a closed shell on a slab had orbitals that polarise easily, or a narrow gap, a start with opposed moments was tried too, and a triplet if that won, if the gap was narrow or, in r²SCAN+rVV10, if one atom had filled and empty levels close together. A molecule with a small gap was tried at other total moments. Other methods began from r²SCAN+rVV10's moments, and on a slab kept an open shell's total. The lowest state is given, and that search can miss a lower one. The values in HSE06-D3(BJ), rev-vdW-DF2 and RPBE are such single points on r²SCAN+rVV10's structures, and not those methods' own minima or saddles. RPBE has no dispersion term, so can put a state that dispersion binds, as it does a large adsorbed molecule, far too high. Short launches in RPBE start each run, seed its spins, and print the charges of r²SCAN+rVV10's orbitals, which they then hold still. Their energies and forces, of which VASP can warn, aren't used. HSE06's exact exchange is on VASP's coarser grid (PRECFOCK = Fast), which by an estimate puts about 1% of such cases off by 0.02 to 0.05 eV, or over 10% of a small value.", "search": "Paths were searched with the potential PET-MAD (PET-MAD-S 1.6, learned from r²SCAN without spin), with D3(BJ) added. From 4 choices of reacting atoms it relaxed 80 poses with the bonds half made, tried to climb from 12 of them to saddles, and drove the bonds from 26 other starts, and found 22 paths, repeats included. 2 of the lowest paths were then tried in DFT. The record gives one that runs downhill from the gas if there is one, and otherwise the lowest, preferring those without side reactions. Each saddle has a negative curvature in DFT, and was followed down on both sides. A lower path, or another reaction altogether, may exist. Any barrier between the gas and the path's start wasn't searched for in DFT. Beside those counts, a second search from 31 new starts, with another learned potential, offered DFT one further path. The path that is given came from it.", "zero_point_terms": "They are harmonic, from the vibrations of 10 atoms at and around the reacting bonds, with all the others held. DFT's are from central differences of 0.03 Å, which soften the turning of an X–H, so that a free H₂'s or HF's reads up to about 200i cm⁻¹. "}, "known_errors": ["This sort of step hasn't been checked against measurements. Where 17 saddles from the same search were set against experiments, mostly for small molecules on silicon and metals, r²SCAN+rVV10's energy from the gas was off by 0.38 eV on average (70% of their mean size), and too low in 16. These checks, and any counts of repeated searches, are from calculations in our DFT code, another code. The quickest 26 of 28 steps that were searched afresh in both codes had the same sort of outcome, though in one a search found only a part of the path. Their r²SCAN+rVV10 barriers and other energies differed by a mean 0.018 eV (under 2%), and by at most 0.05 eV but for two reaction energies (0.13 and 0.28 eV), whose searches probably found different products. The other 2 weren't compared.", "In a random 44 steps with a whole barrier, a harder search from another seed moved that by a mean 0.04 eV (3%), and lowered no highest saddle by over 0.05 eV, but in two it found only a barrier 0.3 or 0.5 eV (5 or 48%) higher. Of eight with a partial or stray path, it lowered one by 1.05 eV (75% of those barriers' mean). Of 11 with no barrier, it gave a saddle in one. ", "Energies are electronic ones, extrapolated to no smearing, with no zero-point, thermal or entropy terms and no spin–orbit coupling. They hold for this slab and coverage, and the slab's size wasn't varied for this case.", "A surface that earlier steps prepared may not be in its lowest form. "], "doubts": ["Some of these results are doubtful; see the notes after them."], "reacting_bonds": {"mechanism_searched": "The molecule's Br goes to La. Its H is drawn towards O, but may end elsewhere.", "site_and_mechanism": "over two bonded atoms", "bonds_to_form": ["La73–Br95"], "bonds_to_break": ["Br95–H96"], "pairs_that_the_search_drew_together": ["O68–H96"], "bonds_free_to_break_or_stay": ["La73–O68"]}, "outcome": "One saddle was found on the path.", "values": [{"quantity": "barrier", "definition": "The energy of the saddle less that of the path's start.", "eV": {"r²SCAN+rVV10": 0.03, "HSE06-D3(BJ)": 0.02, "rev-vdW-DF2": 0.03, "RPBE": 0.02}, "agreement": "The slab's 3 methods with dispersion span 0.01 eV.", "zero_point_term_to_add_eV": {"r²SCAN+rVV10": -0.02}}, {"quantity": "saddle's energy from the gas", "definition": "The energy of the saddle less that of the reactants apart. It's negative where the saddle lies below the gas's level.", "eV": {"r²SCAN+rVV10": -0.33, "HSE06-D3(BJ)": -0.42, "rev-vdW-DF2": -0.3, "RPBE": 0.05}, "agreement": "The slab's 3 methods with dispersion agree on the sign, and span 0.12 eV, or 36% of r²SCAN+rVV10's value. RPBE, without dispersion, has the opposite sign to r²SCAN+rVV10.", "zero_point_term_to_add_eV": {"r²SCAN+rVV10": 0.02}}, {"quantity": "reverse barrier", "definition": "The energy of the saddle less that of the path's end.", "eV": {"r²SCAN+rVV10": 1.94, "HSE06-D3(BJ)": 2.01, "rev-vdW-DF2": 1.73, "RPBE": 1.44}, "agreement": "The slab's 3 methods with dispersion span 0.28 eV, or 14% of r²SCAN+rVV10's value.", "zero_point_term_to_add_eV": {"r²SCAN+rVV10": -0.13}}, {"quantity": "adsorption energy", "definition": "The energy of the path's start less that of the reactants apart. It's negative where the gas binds, before it reacts. Only places near the reacting sites were searched.", "eV": {"r²SCAN+rVV10": -0.36, "HSE06-D3(BJ)": -0.45, "rev-vdW-DF2": -0.33, "RPBE": 0.03}, "agreement": "The slab's 3 methods with dispersion agree on the sign, and span 0.12 eV, or 33% of r²SCAN+rVV10's value.", "zero_point_term_to_add_eV": {"r²SCAN+rVV10": 0.04}}, {"quantity": "reaction energy", "definition": "The energy of the path's end less that of the reactants apart. It's negative where the step releases energy. The product is the minimum in which this path ends, and may not be the lowest.", "eV": {"r²SCAN+rVV10": -2.27, "HSE06-D3(BJ)": -2.44, "rev-vdW-DF2": -2.03, "RPBE": -1.39}, "agreement": "The slab's 3 methods with dispersion agree on the sign, and span 0.41 eV, or 18% of r²SCAN+rVV10's value. RPBE, without dispersion, has the same sign as r²SCAN+rVV10.", "zero_point_term_to_add_eV": {"r²SCAN+rVV10": 0.16}}], "rate_constants": {"about": "log₁₀ of rates in s⁻¹ over one saddle at one site, by harmonic transition-state theory. Each takes its method's energies, and r²SCAN+rVV10's quantum vibrations of the atoms that the zero-point terms cover, with those under 50 cm⁻¹ raised to that. The spread is that of the methods with dispersion. It isn't the whole error, since tunnelling, other paths, anharmonic motion and the other atoms' entropy are left out. None is given where a barrier is too low for the theory, or from a molecule that the method binds by under 3kT. They haven't been checked against measurements, and aren't rates of growth or etching.", "tables": [{"of": "Backwards from the path's end over the saddle. ", "rates": [{"celsius": 25, "log10_per_second": {"r²SCAN+rVV10": -17.1, "HSE06-D3(BJ)": -18.4, "rev-vdW-DF2": -13.6, "RPBE": -8.7}, "spread_in_decades": 4.8}, {"celsius": 250, "log10_per_second": {"r²SCAN+rVV10": -3.7, "HSE06-D3(BJ)": -4.4, "rev-vdW-DF2": -1.6, "RPBE": 1.1}, "spread_in_decades": 2.8}, {"celsius": 600, "log10_per_second": {"r²SCAN+rVV10": 3.5, "HSE06-D3(BJ)": 3.1, "rev-vdW-DF2": 4.7, "RPBE": 6.4}, "spread_in_decades": 1.6}]}]}, "notes": ["In the potential, 3 of the 22 paths that were found reached the product with no saddle."], "states": {"about": "All of these are r²SCAN+rVV10's, unless a key names another method. An atom's number is its place in the cell, and a bonded neighbour is any atom within about 1.3 times the sum of the covalent radii, which at a saddle can be a mere contact. Energies count from the surface before the step, with any arriving gas far away. An imaginary wavenumber is from DFT's curvature along a direction that the optimiser's model gave, so its size is roughly a lower limit. Stiff vibrations are the harmonic ones above 1300 cm⁻¹, of the atoms around the reacting bonds alone. A slab's gap and edges are those of the whole thin slab at its k-points, surface states and underside included, so they aren't the material's own. Where a molecule has no bound empty level, its LUMO is a state of its box. The dipole is the whole cell's, and is positive where its positive end is on top. Bader's charges are from VASP's smooth valence density, in basins that critic2 found, and in tests lay up to 0.23 e from those of our DFT code (about 6% of Si's, and 10% of H's). ", "in_order": [{"state": "the surface before the step", "is": "a minimum", "lengths_Å": {"La73–O68": 2.73}, "stiff_vibrations_per_cm": [2834], "bonded_neighbours_Å": {"O68": "La58 2.66, La77 2.72, La73 2.73, La55 2.77, La59 2.80, La74 2.81", "La73": "O82 2.24, O84 2.43, O64 2.52, O85 2.61, O68 2.73, Br91 3.21, Br93 3.30"}, "bader_charges_e": {"O68": -1.43, "La73": 2.08}, "gap_eV": {"r²SCAN+rVV10": 4.12, "HSE06-D3(BJ)": 5.03}, "band_edges_from_the_vacuum_eV": {"r²SCAN+rVV10": {"highest_filled": -6.53, "lowest_empty": -2.41}, "HSE06-D3(BJ)": {"highest_filled": -7.08, "lowest_empty": -2.05}}, "dipole_e_Å": -0.65}, {"state": "the arriving gas", "is": "a molecule of HBr", "lengths_Å": {"Br95–H96": 1.42}, "stiff_vibrations_per_cm": [2650], "bonded_neighbours_Å": {"Br95": "H96 1.42", "H96": "Br95 1.42"}, "bader_charges_e": {"Br95": -0.13, "H96": 0.13}, "homo_lumo_gap_eV": {"r²SCAN+rVV10": 6.77, "HSE06-D3(BJ)": 7.31}}, {"state": "the path's start", "is": "a minimum", "energy_eV": -0.36, "lengths_Å": {"La73–Br95": 5.72, "Br95–H96": 1.43, "O68–H96": 5.99, "La73–O68": 2.72}, "stiff_vibrations_per_cm": [2573, 2830], "bonded_neighbours_Å": {"O68": "La58 2.66, La73 2.72, La55 2.75, La77 2.76, La59 2.80, La74 2.80", "La73": "O82 2.24, O84 2.43, O64 2.52, O85 2.58, O68 2.72, Br91 3.22, Br93 3.31", "Br95": "H96 1.43, La77 3.35", "H96": "Br95 1.43"}, "bader_charges_e": {"O68": -1.42, "La73": 2.08, "Br95": -0.11, "H96": 0.12, "sum over the atoms from the gas": 0.01}, "gap_eV": {"r²SCAN+rVV10": 4.11, "HSE06-D3(BJ)": 5.01}, "dipole_e_Å": -0.48, "other_bonds_since_the_reactants": "La77–Br95 formed"}, {"state": "the saddle", "is": "a saddle", "energy_eV": -0.33, "lengths_Å": {"La73–Br95": 5.58, "Br95–H96": 1.42, "O68–H96": 5.2, "La73–O68": 2.72}, "angles_deg": {"H96–Br95–La73": 65, "O68–La73–Br95": 75}, "stiff_vibrations_per_cm": [2620, 2823], "bonded_neighbours_Å": {"O68": "La58 2.67, La73 2.72, La55 2.75, La77 2.77, La74 2.79, La59 2.80", "La73": "O82 2.24, O84 2.43, O64 2.52, O85 2.59, O68 2.72, Br91 3.22, Br93 3.30", "Br95": "H96 1.42, La77 3.39", "H96": "Br95 1.42"}, "bader_charges_e": {"O68": -1.43, "La73": 2.08, "Br95": -0.12, "H96": 0.15, "sum over the atoms from the gas": 0.02}, "gap_eV": {"r²SCAN+rVV10": 4.11, "HSE06-D3(BJ)": 4.98}, "dipole_e_Å": -0.54, "other_bonds_since_the_reactants": "La77–Br95 formed"}, {"state": "the path's end", "is": "a minimum", "energy_eV": -2.27, "lengths_Å": {"La73–Br95": 3.11, "Br95–H96": 2.46, "O68–H96": 3.81, "La73–O68": 3.05}, "stiff_vibrations_per_cm": [3013, 3552], "bonded_neighbours_Å": {"O68": "La77 2.41, La59 2.55, La58 2.66, La74 2.84, La73 3.05", "La73": "O82 2.26, O84 2.43, O85 2.59, O67 2.63, O68 3.05, Br91 3.00, Br95 3.11, Br93 3.43", "Br95": "La73 3.11, La74 3.15", "H96": "O86 0.97"}, "bader_charges_e": {"O68": -1.4, "La73": 2.09, "Br95": -0.73, "H96": 0.65, "sum over the atoms from the gas": -0.09}, "gap_eV": {"r²SCAN+rVV10": 4.02, "HSE06-D3(BJ)": 5.06}, "dipole_e_Å": -0.8, "other_bonds_since_the_reactants": "La55–O82, La60–O87, La74–Br95 and O86–H96 formed, and La63–O90 and O64–La73 parted"}]}, "structures": {"about": "Positions in Å of the reacting groups and the atoms that hold them, with the vacuum along +z. The minima and saddles are r²SCAN+rVV10's. The slab is periodic in its plane, so two bonded atoms may be printed a cell apart.", "the path's start": "La55 0.02 2.27 12.70; La58 3.93 2.30 12.68; La59 2.00 5.61 12.67; O64 0.06 0.37 14.21; O67 4.20 0.22 14.18; O68 2.04 3.30 14.25; La73 1.76 1.15 15.90; La74 -0.02 4.55 15.68; La77 3.96 4.62 15.73; O82 -0.03 2.40 16.40; O84 2.25 -1.13 15.25; O85 3.94 2.35 16.59; O86 1.95 5.67 16.27; Br91 -0.13 -0.50 17.92; Br93 3.63 -0.27 18.23; Br95 4.56 5.07 19.00; H96 3.59 4.54 19.91", "the saddle": "La55 0.02 2.27 12.70; La58 3.93 2.30 12.68; La59 2.00 5.61 12.67; O64 0.06 0.38 14.22; O67 4.19 0.22 14.18; O68 2.03 3.31 14.26; La73 1.77 1.16 15.90; La74 -0.02 4.55 15.67; La77 3.96 4.63 15.75; O82 -0.03 2.40 16.40; O84 2.25 -1.14 15.25; O85 3.95 2.36 16.61; O86 1.94 5.67 16.30; Br91 -0.13 -0.50 17.92; Br93 3.63 -0.27 18.22; Br95 3.93 5.20 19.09; H96 2.51 5.09 19.11", "the path's end": "La55 -0.04 2.21 12.79; La58 3.92 2.38 12.68; La59 1.95 5.59 12.68; O64 -0.27 -0.27 14.05; O67 3.92 0.69 14.40; O68 2.33 3.71 14.35; La73 2.04 1.25 16.15; La74 0.01 4.50 15.79; La77 4.04 4.68 15.74; O82 0.11 2.19 15.44; O84 2.22 -1.03 15.33; O85 4.22 2.49 16.80; O86 1.99 5.97 16.66; Br91 0.21 -0.18 18.04; Br93 4.33 -0.46 18.03; Br95 1.49 3.39 18.34; H96 1.97 5.68 17.59"}, "notes_on_the_results": {"doubts": ["By the path's end, La60–O87 formed, and La63–O90 parted too. The search didn't ask for that, and the energies include it.", "Another proposed path, which might be lower, came to nothing in DFT. It reacted in another way first.", "One of the potential's lowest adsorbed complexes reacted as DFT relaxed it, by this step or another, so there may be a way with no barrier.", "At the saddle none of the step's own bonds is clearly forming or breaking: each is either well beyond a bond's length or little changed by the unstable mode, in which H96 moves most. So it's either a very loose saddle or that of another motion on the way, such as a group's turning. Values that rest on it are this path's, and a better path may lie lower."]}, "run_times": ["search for the lowest product with the learned potential PET-MAD and D3(BJ), 3 runs (92 to 96 atoms): 250 to 473 s each on 16 vCPUs (AMD EPYC).", "r²SCAN+rVV10 relaxation in VASP, with the learned potential PET-MAD choosing the steps, 11 runs (90 to 96 atoms): 751 to 2,665 s each on 32 vCPUs (AMD EPYC, Intel Xeon).", "r²SCAN+rVV10 single point in VASP, after a rough start in RPBE, 14 runs (90 to 96 atoms): 399 to 1,561 s each on 32 vCPUs (AMD EPYC, Intel Xeon).", "r²SCAN+rVV10 relaxation of a molecule in VASP, with the learned potential PET-MAD choosing the steps (2 atoms): 61 s on 8 vCPUs (AMD EPYC).", "r²SCAN+rVV10 single point of a molecule in VASP, after a rough start in RPBE (2 atoms): 95 s on 8 vCPUs (AMD EPYC).", "relaxations with the learned potential PET-MAD and D3(BJ) (94 atoms): 136 s on 8 vCPUs (Intel Xeon).", "search for the step's paths with the learned potential PET-MAD and D3(BJ) (96 atoms): 5,228 s on 16 vCPUs (AMD EPYC).", "starts for a second search with the learned potential PET-MAD and D3(BJ) (96 atoms): 240 s on 8 vCPUs (Intel Xeon).", "searches for saddles and their ends with a learned potential, and not DFT (96 atoms): 35 s on one shared H100.", "single points on a second search's paths with the learned potential PET-MAD and D3(BJ) (96 atoms): 72 s on 4 vCPUs (Intel Xeon).", "r²SCAN+rVV10 search for saddles and their ends in VASP, with the learned potential PET-MAD choosing the steps (96 atoms): 52,126 s on 32 vCPUs (Intel Xeon).", "rev-vdW-DF2 single point in VASP, after a rough start in RPBE, 5 runs (94 to 96 atoms): 668 to 1,516 s each on 16 vCPUs (Intel Xeon).", "RPBE single point in VASP, after a rough start in RPBE, 5 runs (94 to 96 atoms): 495 to 831 s each on 16 vCPUs (Intel Xeon).", "HSE06-D3(BJ) single point in VASP, after a rough start in RPBE, 5 runs (94 to 96 atoms): 764 to 1,206 s each on 32 vCPUs (AMD EPYC, Intel Xeon).", "rev-vdW-DF2 single point of a molecule in VASP, after a rough start in RPBE (2 atoms): 32 s on 8 vCPUs (AMD EPYC).", "RPBE single point of a molecule in VASP, after a rough start in RPBE (2 atoms): 15 s on 8 vCPUs (AMD EPYC).", "HSE06-D3(BJ) single point of a molecule in VASP, after a rough start in RPBE (2 atoms): 23 s on 8 vCPUs (AMD EPYC).", "r²SCAN+rVV10 force constants by finite differences in VASP, 4 runs (94 to 96 atoms): 8,380 to 11,402 s each on 32 vCPUs (AMD EPYC, Intel Xeon).", "r²SCAN+rVV10 force constants by finite differences in VASP (2 atoms): 238 s on 8 vCPUs (AMD EPYC)."]}